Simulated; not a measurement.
{"conductor": "NiAl (CsCl type)", "boundary": "Σ3 (112)[1-10] symmetric tilt boundary", "disorientation_deg": 60.0, "guest": "Sn in place of Al", "series": ["The resistance that guests add to the Σ3 (112)[1-10] symmetric tilt boundary of NiAl (CsCl type)", "The resistance that Sn adds to conductors' grain boundaries"], "method": "Landauer transmission at zero bias between two semi-infinite perfect crystals, from plane-wave PAW DFT in our DFT code, in r²SCAN, PBEsol and LAK (the meta-GGA of Lebeda, Aschebrock and Kümmel), all on one structure. The junction's potential comes from a slab of 86 atoms, with about 15 Å or more of each crystal, k-points that span 38 Å or more, a Gaussian smearing of 0.1 eV and no search for lower electronic states. Each crystal's potential comes from a bulk run of its own. The plane waves fade out smoothly around 480 eV in r²SCAN, 360 eV in PBEsol and 570 eV in LAK. The conductance per area, G, is averaged over the electrons' energies at 300 K, with the atoms at rest, and is summed over 1,977 inequivalent k-points in r²SCAN, which the program refined. With G₁ and G₂ the perfect crystals' ballistic conductances, the specific resistance is 1/G − (1/G₁ + 1/G₂)/2, a formula that takes the arriving electrons' directions to be randomised. 1 fΩ m² is 10⁻¹⁵ Ω m². Those sizes and methods are of the cell with 4.98 guests per nm². The clean boundary has the same cutoffs, in its own repeat.", "structure_found_by": "The clean boundary is flat, ordered and at 0 K. 1,011 trials on interatomic potentials, ranked by the learned potential PET-MAD, proposed its forms, at the crystal's own composition. r²SCAN relaxed the best in a periodic bicrystal, whose boundaries are about 13 Å apart, and this is the lowest that ended soundly, or the simplest that ties with it. It was then set between two perfect crystals at r²SCAN's lattice, which were held at the offset of that bicrystal's grains, and r²SCAN relaxed the 20 Å between them again, in a slab with about 7 Å or more of each. At 1.24 guests per nm², a learned potential proposed the guest's sites, r²SCAN relaxed 4 of them, and the lowest sound one was taken. Each denser cell starts from that site in a smaller repeat, with no new search, so it needn't be the lowest form at its coverage, and whether it would form wasn't calculated. Every cell was relaxed as a bicrystal with guests at one of its two boundaries, whose grains could part and slide, and then between perfect crystals as the clean one was. The guests are an ordered array, and not a random one. The dilute guest had no moment over 0.1 μB, so no cell has spin.", "tests": "On 15 ordered grain boundaries in 11 conductors, 25 Å of each crystal in the slab changed the resistance by at most 0.5%. Relaxing a region about 10 Å thicker around each of those boundaries changed its resistance by at most 2%. As a second code, SIESTA with TBtrans repeated 200 of our smaller ordered boundaries in PBEsol, on the same structures and by the same formula. Of those, 95 had a guest, and 183 were drawn at random. It gave no result on 2 more. Our DFT code's whole resistance differed from SIESTA's by a median 1.3%, and by at most 20%. In seven null tests, in which the guest was the host's own atom in a shaken supercell, the resistance came within 1.5% of the clean boundary's, and our margin for a real change is twice that. Without the refined run, what the guests add in the main method moved by a median 0.2% of the clean boundary's resistance, and by at most 3%, in 51 cells of 19 cases. A null test at copper's coherent twin was then 3.6% off, so without that run the margin is 7% at a boundary that reflects under a tenth.", "lab_check": "We found no usable measurement of what a known amount of an impurity adds to a boundary's resistance. On elemental metals' clean boundaries this method missed its lab check, as in earlier studies, since real polycrystals resisted up to several times as much.", "the_dilute_site": {"about": "In r²SCAN, PBEsol and RPBE, on r²SCAN's structures, scaled to each method's lattice, at a fixed length and at 0 K. A negative energy favours the boundary over the guest's lowest such site in the bulk. In 20 tests, twice the area moved such an energy by about 0.04 eV on average (3 to 6% of the mean size), and by 0.2 eV at most. The lab check above isn't of these energies.", "sort": "in place of Al", "distance_from_the_boundary's_plane_A": 0.0, "segregation_energy_eV": {"r²SCAN": -0.32, "PBEsol": -0.31, "RPBE": -0.31}}, "by_coverage": [{"guests_per_nm2": 1.24, "guests'_spacing_along_their_rows_and_between_those_A": [9.5, 8.5], "doubts": ["Some of these results are doubtful; see the notes after them."], "results": {"r²SCAN": {"specific_resistance_fOhm_m2": 0.312, "conductance_per_fOhm_m2": 0.7895, "perfect_crystal's_ballistic_conductance_per_fOhm_m2": 1.05, "percent_of_channels_reflected": 24.6, "program's_estimate_of_the_k_sum's_error_in_the_conductance_percent": 0.6}, "PBEsol": {"specific_resistance_fOhm_m2": 0.302, "conductance_per_fOhm_m2": 0.7979, "perfect_crystal's_ballistic_conductance_per_fOhm_m2": 1.05, "percent_of_channels_reflected": 24.1, "program's_estimate_of_the_k_sum's_error_in_the_conductance_percent": 0.6}, "LAK": {"specific_resistance_fOhm_m2": 0.326, "conductance_per_fOhm_m2": 0.7797, "perfect_crystal's_ballistic_conductance_per_fOhm_m2": 1.05, "percent_of_channels_reflected": 25.4, "program's_estimate_of_the_k_sum's_error_in_the_conductance_percent": 0.7}}, "clean_boundary's_specific_resistance_fOhm_m2": {"r²SCAN": 0.291, "PBEsol": 0.281, "LAK": 0.306}, "added_resistance_fOhm_m2": {"r²SCAN": 0.021, "PBEsol": 0.021, "LAK": 0.02}, "added_as_percent_of_the_clean": {"r²SCAN": 7, "PBEsol": 8, "LAK": 7}, "agreement": "All 3 methods with a value have it raise the resistance, by 7% to 8%.", "in_r²SCAN": {"guest's_neighbours_within_1.25_times_its_shortest_bonds_A": {"Ni": [2.54, 2.55, 2.59, 2.59, 2.6, 2.6, 2.6, 2.6], "Al": [2.96, 2.96, 2.96, 2.96, 2.96, 2.96]}, "widening_over_the_clean_boundary_A": 0.05, "grains'_slide_from_the_start_A": 0.0, "largest_change_in_a_distance_under_3.5_A_from_the_start_A": 0.02, "guest's_Bader_charge_e": "left out, as the program doubted its basins"}, "notes_on_the_results": {"doubts": ["In r²SCAN and PBEsol and LAK this cell or the clean one lacks the second, refined self-consistent run, so their difference is less sure."]}}, {"guests_per_nm2": 2.49, "guests'_spacing_along_their_rows_and_between_those_A": [6.4, 6.3], "doubts": ["Some of these results are doubtful; see the notes after them."], "results": {"r²SCAN": {"specific_resistance_fOhm_m2": 0.322, "conductance_per_fOhm_m2": 0.7831, "perfect_crystal's_ballistic_conductance_per_fOhm_m2": 1.05, "percent_of_channels_reflected": 25.2, "program's_estimate_of_the_k_sum's_error_in_the_conductance_percent": 0.5}, "PBEsol": {"specific_resistance_fOhm_m2": 0.314, "conductance_per_fOhm_m2": 0.7897, "perfect_crystal's_ballistic_conductance_per_fOhm_m2": 1.05, "percent_of_channels_reflected": 24.8, "program's_estimate_of_the_k_sum's_error_in_the_conductance_percent": 0.5}, "LAK": {"specific_resistance_fOhm_m2": 0.332, "conductance_per_fOhm_m2": 0.7764, "perfect_crystal's_ballistic_conductance_per_fOhm_m2": 1.05, "percent_of_channels_reflected": 25.7, "program's_estimate_of_the_k_sum's_error_in_the_conductance_percent": 0.5}}, "clean_boundary's_specific_resistance_fOhm_m2": {"r²SCAN": 0.291, "PBEsol": 0.281, "LAK": 0.306}, "added_resistance_fOhm_m2": {"r²SCAN": 0.031, "PBEsol": 0.033, "LAK": 0.026}, "added_as_percent_of_the_clean": {"r²SCAN": 11, "PBEsol": 12, "LAK": 8}, "agreement": "All 3 methods with a value have it raise the resistance, by 8% to 12%.", "in_r²SCAN": {"guest's_neighbours_within_1.25_times_its_shortest_bonds_A": {"Ni": [2.54, 2.55, 2.59, 2.59, 2.6, 2.6, 2.6, 2.6], "Al": [2.96, 2.96, 2.96, 2.96, 2.97, 2.98]}, "widening_over_the_clean_boundary_A": 0.1, "grains'_slide_from_the_start_A": 0.01, "largest_change_in_a_distance_under_3.5_A_from_the_start_A": 0.12, "guest's_Bader_charge_e": 0.14}, "notes_on_the_results": {"doubts": ["In r²SCAN and PBEsol and LAK this cell or the clean one lacks the second, refined self-consistent run, so their difference is less sure."]}}, {"guests_per_nm2": 4.98, "guests'_spacing_along_their_rows_and_between_those_A": [4.0, 5.0], "doubts": ["Some of these results are doubtful; see the notes after them."], "results": {"r²SCAN": {"specific_resistance_fOhm_m2": 0.337, "conductance_per_fOhm_m2": 0.7737, "perfect_crystal's_ballistic_conductance_per_fOhm_m2": 1.05, "percent_of_channels_reflected": 26.1, "program's_estimate_of_the_k_sum's_error_in_the_conductance_percent": 0.4}, "PBEsol": {"specific_resistance_fOhm_m2": 0.331, "conductance_per_fOhm_m2": 0.7794, "perfect_crystal's_ballistic_conductance_per_fOhm_m2": 1.05, "percent_of_channels_reflected": 25.8, "program's_estimate_of_the_k_sum's_error_in_the_conductance_percent": 0.4}, "LAK": {"specific_resistance_fOhm_m2": 0.344, "conductance_per_fOhm_m2": 0.7689, "perfect_crystal's_ballistic_conductance_per_fOhm_m2": 1.05, "percent_of_channels_reflected": 26.4, "program's_estimate_of_the_k_sum's_error_in_the_conductance_percent": 0.5}}, "clean_boundary's_specific_resistance_fOhm_m2": {"r²SCAN": 0.291, "PBEsol": 0.281, "LAK": 0.306}, "added_resistance_fOhm_m2": {"r²SCAN": 0.047, "PBEsol": 0.05, "LAK": 0.038}, "added_as_percent_of_the_clean": {"r²SCAN": 16, "PBEsol": 18, "LAK": 12}, "agreement": "All 3 methods with a value have it raise the resistance, by 12% to 18%.", "in_r²SCAN": {"guest's_neighbours_within_1.25_times_its_shortest_bonds_A": {"Ni": [2.48, 2.48, 2.61, 2.61, 2.61, 2.61, 2.61, 2.61], "Al": [2.98, 2.98, 2.98, 2.98, 3.03, 3.03]}, "widening_over_the_clean_boundary_A": 0.22, "grains'_slide_from_the_start_A": 0.01, "largest_change_in_a_distance_under_3.5_A_from_the_start_A": 0.12, "guest's_Bader_charge_e": 0.19}, "notes_on_the_results": {"doubts": ["In r²SCAN and PBEsol and LAK this cell or the clean one lacks the second, refined self-consistent run, so their difference is less sure."]}}], "the_boundary": {"about": "In r²SCAN, for the clean boundary in the periodic bicrystal. A bond joins unlike atoms within 3.1 Å. An atom is disturbed if its neighbours lie, as a root mean square, over a tenth of the shortest bond from their places in either grain.", "lattice_constants_A": [2.864, 2.864, 2.864], "energy_J_m2": 0.427, "excess_volume_A3_per_A2": 0.12, "repeat's_area_A2": 20.1, "the_boundary's_plane_is": "a mirror", "disturbed_atoms_per_nm2": 29.9, "net_bonds_missing_per_nm2": 10.0, "shortest_distances_A": {"bicrystal": {"Al–Al": 2.61, "Al–Ni": 2.43, "Ni–Ni": 2.52}, "bulk": {"Al–Al": 2.86, "Al–Ni": 2.48, "Ni–Ni": 2.86}}}, "structure_at_4.98_guests_per_nm2": {"guest's_place_among_the_atoms_between_counted_from_0": 17, "repeat_in_the_plane_A": [[4.05, 0.0, 0.0], [0.0, 4.9602, 0.0]], "lower_crystal": {"fills_the_heights_below_A": 2.977, "vectors_A": [[4.05, 0.0, 0.0], [0.0, 4.9602, 0.0], [-2.025, 1.6534, 1.1691]], "atoms_A": [["Ni", 1.012, 3.32, 3.562], ["Al", 1.012, 4.147, 5.9]]}, "atoms_between_A": [["Al", 1.012, 0.838, 3.561], ["Ni", 1.012, 3.315, 3.566], ["Al", 3.037, 2.497, 4.736], ["Ni", 3.037, 0.02, 4.723], ["Al", 1.012, 4.144, 5.9], ["Ni", 1.012, 1.666, 5.897], ["Al", 3.037, 0.832, 7.068], ["Ni", 3.037, 3.309, 7.083], ["Ni", 1.012, 0.008, 8.225], ["Al", 1.012, 2.49, 8.246], ["Al", 3.037, 4.135, 9.408], ["Ni", 3.037, 1.643, 9.416], ["Al", 1.012, 0.844, 10.57], ["Ni", 1.012, 3.316, 10.601], ["Ni", 3.037, 0.034, 11.693], ["Al", 3.037, 2.436, 11.705], ["Ni", 1.012, 1.64, 13.087], ["Sn", 1.012, 4.123, 13.087], ["Al", 3.037, 2.434, 14.47], ["Ni", 3.037, 0.032, 14.482], ["Ni", 1.012, 3.315, 15.574], ["Al", 1.012, 0.842, 15.605], ["Ni", 3.037, 1.641, 16.758], ["Al", 3.037, 4.133, 16.766], ["Al", 1.012, 2.488, 17.928], ["Ni", 1.012, 0.006, 17.95], ["Ni", 3.037, 3.306, 19.091], ["Al", 3.037, 0.83, 19.106], ["Al", 1.012, 4.141, 20.274], ["Ni", 1.012, 1.664, 20.278], ["Al", 3.037, 2.494, 21.438], ["Ni", 3.037, 0.017, 21.451], ["Al", 1.012, 0.835, 22.613], ["Ni", 1.012, 3.312, 22.608]], "upper_crystal": {"fills_the_heights_above_A": 23.197, "vectors_A": [[-4.05, 0.0, 0.0], [0.0, -4.9602, 0.0], [2.025, -1.6534, 1.1691]], "atoms_A": [["Ni", 1.012, 4.97, 17.936], ["Al", 1.012, 4.144, 20.274]]}}, "run_times": ["r²SCAN relaxation between two leads, in our DFT code (58 atoms): 12 s on one H200.", "r²SCAN relaxation of a bicrystal and its third vector, in our DFT code, 2 runs (88 to 176 atoms): 161 to 230 s each on 32 vCPUs (Intel Xeon).", "r²SCAN relaxation of a bicrystal and its third vector, in our DFT code, 2 runs (88 to 176 atoms): 11 s each on one H200.", "r²SCAN relaxation between two leads, in our DFT code, 3 runs (58 to 232 atoms): 42 to 500 s each on 32 vCPUs (AMD EPYC, Intel Xeon).", "r²SCAN transmission in our DFT code, 4 runs (86 to 344 atoms): 40 to 536 s each on one H100.", "PBEsol transmission in our DFT code, 3 runs (86 to 344 atoms): 80 to 361 s each on one H100.", "LAK transmission in our DFT code, 3 runs (86 to 344 atoms): 123 to 1,356 s each on one H100.", "PBEsol transmission in our DFT code (86 atoms): 1,078 s on 32 vCPUs (Intel Xeon).", "LAK transmission in our DFT code (86 atoms): 248 s on 32 vCPUs (AMD EPYC).", "r²SCAN relaxation of a bicrystal and its third vector, in our DFT code, 2 runs (44 atoms): 21 to 43 s each on 16 vCPUs (AMD EPYC)."]}